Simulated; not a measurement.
{"formula": "NiS3O9", "space_group": "Cc", "property": "magnetic ordering temperature, exchange couplings and magnons", "method": {"name": "r²SCAN+U (U = 2.4 eV on Ni) fit to collinear orders' energies, with a classical Monte Carlo", "program": "The DFT code and UppASD 6.0.2", "known_error": "On oxides and fluorides with a U it was mostly too low, and came within a quarter of the measured ordering temperature for 7 of 9 in our first test but only 1 of 11 in a second, where it gave 0.1 to 2 times the measured one, and it was far too high for a ferromagnetic iodide."}, "notes": ["These values belong to the calculated collinear order, which may well not be the real one, and another order would have others.", "The couplings are from the energies of collinear orders, with the relaxed crystal held. 16 runs were made, in cells of up to 52 atoms. The k-meshes have 16 to 36 points.", "The model leaves out anisotropy, which can hold a collinear order against a small gain.", "The Curie–Weiss temperature is much rougher than an ordering temperature, and can have the wrong sign where couplings compete.", "A coupling's neighbours are the number of such pairs that an atom of its first site has, on average.", "With the same couplings, quantum spins S would have mean-field and Curie–Weiss temperatures (S + 1)/S times as large as these classical ones.", "With a U the couplings and magnons may still be too strong. Classical spins order too low, which can hide that in the temperature.", "The remaining notes are on the crystal's structure and ground state.", "In our tests on oxides of divalent Mn or Ni, the gap in r²SCAN with a U was mostly too narrow, by up to 1.8 eV.", "r²SCAN+U can choose the wrong magnetic order, or give one to a crystal that really has none."], "caution": "Some of these results are doubtful; see the notes after them.", "values": {"neel_temperature_K": null, "mean_field_temperature_K": null, "curie_weiss_temperature_K": -6.7, "model_keeps_the_order": false, "magnon_bandwidth_meV": null, "mean_spins_with_what_they_induce_μB": {"Ni": 2.0}, "chief_couplings": [{"pair": "Ni–Ni", "distance_Å": 5.48, "neighbours": 2, "spins": "opposed", "J_meV": -0.32}, {"pair": "Ni–Ni", "distance_Å": 5.86, "neighbours": 2, "spins": "opposed", "J_meV": -0.68}, {"pair": "Ni–Ni", "distance_Å": 5.86, "neighbours": 2, "spins": "opposed", "J_meV": 0.14}, {"pair": "Ni–Ni", "distance_Å": 7.63, "neighbours": 2, "spins": "parallel", "J_meV": 0.0}, {"pair": "Ni–Ni", "distance_Å": 8.41, "neighbours": 2, "spins": "parallel", "J_meV": 0.0}]}, "structure": {"cell": {"a": 13.49, "b": 7.14, "c": 9.301, "beta": 126.18}, "sites": [["Ni", "4a", 0, 0.2507, 0], ["S", "4a", 0.1162, 0.435, 0.81], ["S", "4a", 0.2242, -0.034, 0.8054], ["S", "4a", 0.3537, 0.4674, 0.6361], ["O", "4a", 0.0817, 0.2849, 0.6876], ["O", "4a", 0.061, 0.4341, 0.9056], ["O", "4a", 0.1088, 0.3771, 0.2413], ["O", "4a", 0.1651, 0.0857, 0.1205], ["O", "4a", 0.2625, 0.4004, 0.9569], ["O", "4a", 0.2843, 0.3096, 0.6241], ["O", "4a", 0.3558, 0.0635, 0.4207], ["O", "4a", 0.3892, 0.4, 0.277], ["O", "4a", 0.4547, 0.4273, 0.6246]], "relaxed_in": "r²SCAN+U (U = 2.4 eV on Ni)", "starting_structure": "a calculated one from the Alexandria database"}, "ground_state": {"method": "r²SCAN+U", "program": "dft", "energy_above_hull_meV_per_atom": 43, "magnetic_order": "antiferromagnetic"}, "notes_on_the_results": {"notes": ["They are fitted to E = −Σ J e·e over pairs of unit vectors, so a positive J favours parallel spins. There are 7 couplings, out to 8.4 Å, which take in those of longer bonds. Of the couplings, 2 are too small to tell from none, and taken as none. The fit misses the energies by 0.00 meV per spin, where those energies span 1.7 meV per spin.", "All of one atom's couplings add up to: Ni +1.73 meV. In such a sum each counts as positive where it favours this order. In the model, parallel spins lie 1.7 meV per spin above this order, with the structure held.", "Cooled in UppASD, the model ends in a spiral or canted state, 0.06 meV per spin below this order. That gain is 6.3% of the cooled state's energy. In that state the Ni–Ni pairs at 5.48 Å that are opposed in this order have a mean cosine of −0.61, and the Ni–Ni pairs at 5.86 Å that are opposed in this order have a mean cosine of −0.27.", "In a classical Monte Carlo (UppASD) the cooled state orders at 3.3 K, against 7.2 K in mean field. Since that state isn't the collinear order that was calculated, neither of its temperatures is given as a value.", "The remaining notes are on the crystal's structure and ground state.", "The crystal's relaxation moved far from the starting structure."]}, "run_times": {"this_property": ["r²SCAN+U single point, 16 runs (spin-polarised): from 18 s (26 atoms, 36 k-points) to 39 s (52 atoms, 18 k-points) on 16 vCPUs (AMD EPYC), summing to 7.7 min.", "UppASD, classical Heisenberg Monte Carlo temperature scan with the model's ground state (2 spins and 10 couplings per cell, supercells of some thousands of spins): 90 s on 16 vCPUs (AMD EPYC).", "Together these used 2.5 vCPU-hours."]}}